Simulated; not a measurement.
{"formula": "Li2NiRhO4", "space_group": "P2/m", "property": "band gap", "method": {"name": "HSE06, without phonons or spin–orbit coupling", "program": "The DFT code, with its own PAW data", "known_error": "In our tests on 44 magnetic insulators of 3d metals, HSE06 missed the measured gap, mostly an edge of absorption, by 0.7 eV on average, and was usually too wide."}, "notes": ["An atomic sphere holds only a third to three quarters of a 4d or 5d ion's spin.", "The remaining notes are on the crystal's structure and ground state.", "r²SCAN+U can choose the wrong magnetic order, or give one to a crystal that really has none."], "caution": "Some of these results are doubtful; see the notes after them.", "structure": {"cell": {"a": 5.037, "b": 2.962, "c": 5.155, "beta": 110.21}, "sites": [["Li", "1a", 0, 0, 0], ["Li", "1f", 0, 0.5, 0.5], ["Ni", "1e", 0.5, 0.5, 0], ["Rh", "1g", 0.5, 0, 0.5], ["O", "2m", 0.2784, 0, 0.7533], ["O", "2n", 0.261, 0.5, 0.2627]], "relaxed_in": "r²SCAN+U (U = 2.4 eV on Ni)", "starting_structure": "a calculated one, made by putting other elements into a structure from the Materials Project or the Crystallography Open Database and relaxing it with the learned potential PET-OMat"}, "values": {"band_gap_eV": 0.26, "gap_type": null, "least_direct_gap_eV": null, "sizes_of_the_largest_moments_within_atomic_spheres_μB": {"Ni": 1.65, "Rh": 0.55}}, "ground_state": {"method": "r²SCAN+U", "program": "dft", "energy_above_hull_meV_per_atom": 2, "band_gap_eV": 0.0, "magnetic_order": "ferrimagnetic"}, "notes_on_the_results": {"notes": ["By itself the majority spin has a gap of 0.26 eV, and the minority spin one of 3.57.", "The band edges were sought over the whole zone, but the least direct gap wasn't.", "HSE06's state is the lowest that the DFT code found in a search among other orbitals, spin states and valences, in the ground state's cell and magnetic order.", "It lies 0.7 meV per atom below the state that HSE06 reaches without a search, which has no gap.", "So the result hangs on a very small difference in energy.", "Its electrons have less symmetry than the structure, which wasn't relaxed in that state.", "A distortion would probably widen the gap.", "The search can miss a lower state, and doesn't try orders of the charges or orbitals that need a larger cell.", "The gap is from a k-mesh of 250 points, and changes by under 1% on one of 637.", "HSE06 can hold up moments and open a false gap in a compound of a 4d or 5d metal that is really a metal, as many ruthenates and molybdates are.", "The remaining notes are on the crystal's structure and ground state.", "The crystal comes out as a metal with its U, which suits insulators: a U favours moments, and an order of charges or orbitals that would open a gap can be missed.", "The ground state leaves out spin–orbit coupling, which is strong on Rh, and can change or remove the moments, and with them the order and any gap."]}, "run_times": {"this_property": ["HSE06 single point (8 atoms, 250 k-points, spin-polarised): 56 s on 16 vCPUs (Intel Xeon).", "HSE06 search for a lower state of the electrons (8 atoms, 250 k-points, spin-polarised): 8.9 min on 16 vCPUs (Intel Xeon).", "HSE06 single point with a search for the band edges (8 atoms, 250 k-points, spin-polarised): 26 s on 16 vCPUs (Intel Xeon).", "HSE06 single point with a search for the band edges, on a denser k-mesh (8 atoms, 637 k-points, spin-polarised): 78 s on 16 vCPUs (Intel Xeon).", "Together these used 3.1 vCPU-hours."]}}